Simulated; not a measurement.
{"formula": "ThAu", "space_group": "Cmcm", "property": "a calculation that gave no result", "of": {"calculation": "the vibrations' shifts with pressure"}, "method": {"name": "the vibrations' shifts with pressure, for the crystal as relaxed in r²SCAN", "program": "dft"}, "caution": "The crystal's structure or ground state is in some doubt; see the notes after the results.", "structure": {"cell": {"a": 3.891, "b": 11.809, "c": 4.588}, "sites": [["Th", "4c", 0, 0.1445, 0.25], ["Au", "4c", 0, 0.4209, 0.25]], "relaxed_in": "r²SCAN", "starting_structure": "a calculated one from the Materials Project"}, "ground_state": {"method": "r²SCAN", "program": "dft", "energy_above_hull_meV_per_atom": 0, "magnetic_order": "ferromagnetic", "kind_of_order_is_decided_in_this_method": false}, "notes_on_the_results": {"notes": ["The force constants of the relaxed, squeezed and stretched cells couldn't all be had. The electrons settled in another state.", "The remaining notes are on the crystal's structure and ground state.", "The magnetic order is undecided, since the lowest states are too close to rank with confidence. DFT often gives a metal weak moments that the real one lacks, so this one's may not be real."]}, "run_times": {"this_calculation": ["r²SCAN relaxation in a fixed cell, 8 runs (4 atoms, 1,920 k-points, spin-polarised): from 33 s (1 step) to 3.5 min (11 steps) on 16 vCPUs (AMD EPYC), summing to 11 min.", "r²SCAN finite-difference Γ-point phonons with their ground state, 3 runs (4 atoms, 1,920 k-points, spin-polarised): 6.8 to 8.0 min each on 16 vCPUs (Intel Xeon), summing to 23 min.", "Together these used 8.9 vCPU-hours."]}}